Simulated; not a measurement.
{"formula": "RhTeCl", "space_group": "C2/m", "property": "Seebeck coefficient against doping and temperature", "of": {"carriers": "holes"}, "method": {"name": "Boltzmann equation at a constant relaxation time, on HSE06's bands with spin–orbit coupling, as our own script fitted them to its levels and r²SCAN's", "program": "The DFT code and BoltzTraP2 26.3.1", "known_error": "In our tests on 16 doped crystals with gaps under 1 eV in r²SCAN, it missed 66 measured coefficients by 20 μV/K in the median, and nine in ten by under 70."}, "notes": ["BoltzTraP2 interpolated the bands from 609 k-points that symmetry leaves distinct, and misses further points near the edges by about 1 meV.", "Each mass is that of one parabolic band with as many holes and the same conductivity or Seebeck coefficient.", "The values without an axis are for grains of all orientations side by side. In so low a symmetry the axes are the conductivity's principal ones, which are found anew at each doping and temperature.", "While one sign of carrier conducts, the coefficient depends on how the relaxation time changes with energy, and not on its length. The second set of values has scattering in proportion to the density of states, which in doped crystals missed measurements by more, nearly always falling short, and sometimes had the wrong sign.", "Doping only moves the Fermi level in the static crystal's bands, which is crude at 10²¹ per cm³. Phonon drag and polarons are left out, and whether the crystal can be so doped or so heated isn't calculated."], "caution": "Some of these results are doubtful; see the notes after them.", "values": {"net_doping_per_cm3": [1e+18, 1e+19, 1e+20, 1e+21], "seebeck_coefficient_microvolt_per_K": {"300 K": [609, 411, 221, 99], "600 K": [724, 526, 331, 159], "900 K": [776, 580, 383, 194]}, "seebeck_coefficient_with_scattering_by_density_of_states_microvolt_per_K": {"300 K": [558, 360, 164, 27], "600 K": [643, 445, 250, 91], "900 K": [707, 511, 315, 142]}, "seebeck_coefficient_by_axis_microvolt_per_K": {"best conducting": {"300 K": [596, 398, 207, 83], "600 K": [704, 506, 311, 143], "900 K": [760, 562, 366, 179]}, "second": {"300 K": [647, 449, 258, 123], "600 K": [760, 562, 366, 180], "900 K": [800, 604, 405, 209]}, "third": {"300 K": [620, 422, 230, 106], "600 K": [734, 536, 340, 167], "900 K": [785, 590, 392, 203]}}, "conductivity_over_relaxation_time_1e18_per_ohm_m_s": {"300 K": [0.018, 0.18, 1.8, 15], "600 K": [0.016, 0.16, 1.6, 14], "900 K": [0.014, 0.14, 1.4, 13]}, "conductivity_over_relaxation_time_by_axis_1e18_per_ohm_m_s": {"best conducting": {"300 K": [0.035, 0.35, 3.4, 24], "600 K": [0.026, 0.26, 2.6, 21], "900 K": [0.021, 0.21, 2.1, 18]}, "second": {"300 K": [0.0099, 0.1, 1.1, 13], "600 K": [0.012, 0.12, 1.2, 13], "900 K": [0.012, 0.12, 1.2, 12]}, "third": {"300 K": [0.0095, 0.095, 0.95, 8.6], "600 K": [0.009, 0.09, 0.89, 8.3], "900 K": [0.0082, 0.082, 0.81, 7.7]}}, "undoped_seebeck_coefficient_microvolt_per_K": {"900 K": -511}, "undoped_seebeck_coefficient_with_scattering_by_density_of_states_microvolt_per_K": {"900 K": -593}, "undoped_seebeck_coefficient_by_axis_microvolt_per_K": {"best conducting": {"900 K": -557}, "second": {"900 K": -616}, "third": {"900 K": -304}}, "undoped_conductivity_over_relaxation_time_1e18_per_ohm_m_s": {"900 K": 0.00086}, "undoped_conductivity_over_relaxation_time_by_axis_1e18_per_ohm_m_s": {"best conducting": {"900 K": 0.00095}, "second": {"900 K": 0.00093}, "third": {"900 K": 0.00069}}, "undoped_carriers_of_each_sign_per_cm3": {"900 K": 1.7e+16}, "fermi_level_below_the_valence_band_top_eV": {"300 K": [-0.12, -0.06, 0.01, 0.12], "600 K": [-0.3, -0.18, -0.06, 0.09], "900 K": [-0.51, -0.33, -0.15, 0.05]}, "conductivity_mass_in_electron_masses": {"300 K": [1.6, 1.6, 1.6, 1.8], "600 K": [1.8, 1.8, 1.8, 2.0], "900 K": [2.1, 2.1, 2.1, 2.2]}, "seebeck_mass_in_electron_masses": {"300 K": [2.5, 2.5, 2.5, 3.6], "600 K": [3.0, 3.0, 3.0, 3.3], "900 K": [3.0, 3.0, 3.0, 3.0]}, "highest_power_factor_over_relaxation_time_1e10_W_per_m_K2_s": {"300 K": 15, "600 K": 35, "900 K": 47}, "doping_at_that_power_factor_per_cm3": {"300 K": 1e+21, "600 K": 1e+21, "900 K": 1e+21}, "seebeck_coefficient_at_that_power_factor_microvolt_per_K": {"300 K": 99, "600 K": 159, "900 K": 194}, "with_a_coefficient_of_at_least_100_microvolt_per_K": {"highest_power_factor_over_relaxation_time_1e10_W_per_m_K2_s": {"300 K": 15}, "doping_at_that_power_factor_per_cm3": {"300 K": 1e+21}, "seebeck_coefficient_at_that_power_factor_microvolt_per_K": {"300 K": 100}}, "gap_of_these_bands_eV": 1.63}, "structure": {"cell": {"a": 13.031, "b": 3.665, "c": 6.661, "beta": 118.63}, "sites": [["Rh", "4i", 0.2485, 0, 0.2532], ["Te", "4i", 0.3664, 0, 0.0348], ["Cl", "4i", 0.1316, 0, 0.464]], "relaxed_in": "r²SCAN+rVV10", "starting_structure": "a calculated one from the Materials Project"}, "ground_state": {"method": "r²SCAN+rVV10", "program": "dft", "energy_above_hull_meV_per_atom": 0, "magnetic_order": "none"}, "notes_on_the_results": {"notes": ["The bands are r²SCAN's, corrected by a fit to HSE06's own levels at 72 k-points. Near the edges the fit misses a point that is left out of it by about 7 meV, on average.", "The bands have a gap of 1.63 eV, against a gap of 0.90 eV in r²SCAN with spin–orbit coupling.", "Within 0.3 eV of their top, the valence bands have maxima at the zone-boundary point k = (1, 0, −0.5) (one valley). Here k is in the reciprocal axes of the conventional cell. Valleys with a barrier of under 15 meV between them count as one.", "The undoped values hang on the gap, and the coefficient above all on the assumption that electrons and holes have the same relaxation time. At 900 K they hold only for a perfect crystal, since a real one's defects can outnumber so few carriers. At 900 K the coefficient can be tens of μV/K off, since the sums count no state over 18 kT from the Fermi level. At 300 and 600 K the gap is too wide for the sums to give them.", "The highest power factor is sought among the dopings of 10¹⁷ to 10²¹ per cm³ that give the coefficient the carriers' own sign, and leave the Fermi level within 0.5 eV of the gap. At 300, 600 and 900 K it is still rising at one of those limits. At 300 K its coefficient is under 100 μV/K in size, so the carriers' own conduction of heat would leave a poor thermoelectric.", "The remaining notes are on the crystal's structure and ground state.", "In our tests on compounds of Rh, Ir, Pd, Pt or Au with oxygen or a halogen, so narrow a gap in r²SCAN+rVV10 was typically 45 to 65% narrower than HSE06's, which may itself be too wide."]}, "run_times": {"this_property": ["r²SCAN single point, 2 runs (6 atoms): 6 s (64 k-points) and 11 s (288 k-points) on 4 vCPUs (AMD EPYC).", "r²SCAN single point with band energies (6 atoms, 200 k-points, bands at 243 k-points): 8 s on 16 vCPUs (AMD EPYC).", "r²SCAN single point with band energies, 2 runs (6 atoms, 200 k-points): 9 s (bands at 25 k-points) and 11 s (bands at 41 k-points) on 4 vCPUs (AMD EPYC).", "r²SCAN+SOC single point with band energies, 8 runs (6 atoms, 135 k-points): from 9 s (bands at 13 k-points) to 25 s (bands at 133 k-points) on 16 vCPUs (AMD EPYC), summing to 2.1 min.", "Gaussian-process model of a hybrid's correction to the bands, 4 runs: 2 to 3 s each on 4 vCPUs (AMD EPYC), summing to 9 s.", "HSE06+SOC single point with band energies, 3 runs (6 atoms, 36 k-points, light settings): from 44 s (bands at 18 k-points) to 55 s (bands at 23 k-points) on 16 vCPUs (AMD EPYC), summing to 2.5 min.", "BoltzTraP2, band interpolation and Boltzmann transport (6 atoms, 8 bands, 609 irreducible k-points): 12 s on 4 vCPUs (AMD EPYC).", "BoltzTraP2, band interpolation and search for valleys (6 atoms, 8 bands, 609 irreducible k-points): 6 s on 4 vCPUs (AMD EPYC).", "Together these used 80 vCPU-minutes."]}}